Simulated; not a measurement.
{"formula": "Na5BrCl4", "space_group": "R-3m", "property": "band gap", "method": {"name": "HSE06, without phonons or spin–orbit coupling, but for the values that name the coupling", "program": "dft"}, "notes": ["The change that spin–orbit coupling makes to the gap is from HSE06 made self-consistent with it."], "structure": {"cell": {"a": 4.015, "c": 49.162}, "sites": [["Na", "3a", 0, 0, 0], ["Na", "6c", 0, 0, 0.2029], ["Na", "6c", 0, 0, 0.3985], ["Br", "3b", 0, 0, 0.5], ["Cl", "6c", 0, 0, 0.0978], ["Cl", "6c", 0, 0, 0.3007]], "relaxed_in": "r²SCAN", "starting_structure": "a calculated one from the Materials Project"}, "values": {"band_gap_eV": 5.53, "gap_type": "direct", "valence_top_at": "Γ", "conduction_bottom_at": "Γ", "least_direct_gap_eV": 5.53, "band_gap_with_spin_orbit_eV": 5.34, "least_direct_gap_with_spin_orbit_eV": 5.34}, "ground_state": {"method": "r²SCAN", "program": "dft", "energy_above_hull_meV_per_atom": 4, "band_gap_eV": 5.05, "magnetic_order": "none"}, "notes_on_the_results": {"on_the_method": {"known_error": "In our tests on ten ionic halides to which it gave 4 to 6 eV, HSE06 was 1.1 to 2.6 eV narrower than the measured band gap."}}, "run_times": {"this_property": ["HSE06 single point with band energies (10 atoms, 25 k-points, bands at 3 k-points): 7 s on 16 vCPUs (AMD EPYC).", "r²SCAN+SOC single point with band energies (10 atoms, 25 k-points, with a search for the band edges over many further k-points): 8 s on 16 vCPUs (AMD EPYC).", "HSE06+SOC single point (10 atoms, 25 k-points): 32 s on 16 vCPUs (Intel Xeon).", "Together these used 13 vCPU-minutes."]}}